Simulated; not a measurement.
{"formula": "La4GeBiTe2", "space_group": "P2/m", "property": "plasma frequency and Fermi velocity", "method": {"name": "r²SCAN+rVV10", "program": "The DFT code and BoltzTraP2 26.3.1", "known_error": "In our tests on 28 metals, its plasma frequencies missed the measured ones by 13% in the median and were mostly too high, most of all in the magnets Fe and FeSn, at 1.7 and 2.6 times the measured."}, "notes": ["BoltzTraP2 interpolated the bands from 562 irreducible k-points. The sums over the Fermi surface are at 300 K, without spin–orbit coupling. The plasma frequency is Drude's, unscreened. All electrons are taken to have one mean free path λ, which isn't calculated. Correlations that make electrons heavier are left out."], "values": {"plasma_frequency_eV": 3.08, "rms_fermi_velocity_1e5_m_per_s": 6.43, "resistivity_times_mean_free_path_1e-16_ohm_m2": 33.6, "lowest_plasma_frequency_eV": 2.99, "highest_plasma_frequency_eV": 3.15, "resistivity_times_mean_free_path_along_best_axis_1e-16_ohm_m2": 32.7, "resistivity_times_mean_free_path_along_worst_axis_1e-16_ohm_m2": 35.2}, "structure": {"cell": {"a": 7.924, "b": 4.557, "c": 7.939, "beta": 109.3}, "sites": [["La", "2m", 0.2374, 0, 0.7589], ["La", "2n", 0.2306, 0.5, 0.2322], ["Ge", "1a", 0, 0, 0], ["Bi", "1f", 0, 0.5, 0.5], ["Te", "1e", 0.5, 0.5, 0], ["Te", "1g", 0.5, 0, 0.5]], "relaxed_in": "r²SCAN+rVV10", "starting_structure": "a calculated one from the Alexandria database"}, "ground_state": {"method": "r²SCAN+rVV10", "program": "dft", "energy_above_hull_meV_per_atom": 15, "magnetic_order": "none"}, "notes_on_the_results": {"notes": ["The plasma frequency is 3.15 eV along b, 3.09 at 19° from the normal to the bc plane and 2.99 at 19° from c, with a root mean square of 3.08. On their own k-mesh, these sums have 0.30 states per eV and atom at the Fermi level.", "The resistivity times λ is 32.7 × 10⁻¹⁶ Ω m² along b, 33.0 at 12° from [101] and 35.2 at 12° from [10−1], with a harmonic mean of 33.6."]}, "run_times": {"this_property": ["r²SCAN+rVV10 single point with band energies, 5 runs (8 atoms, 168 k-points): from 10 s (bands at 78 k-points) to 25 s (bands at 320 k-points) on 16 vCPUs (AMD EPYC), summing to 89 s.", "BoltzTraP2, band interpolation and Boltzmann transport, 3 runs (8 atoms, 2 bands): from 2 s (78 irreducible k-points) to 3 s (225 irreducible k-points) on 4 vCPUs (AMD EPYC), summing to 7 s.", "Together these used 24 vCPU-minutes."]}}